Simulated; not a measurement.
{"formula": "Yb", "space_group": "Fm-3m", "property": "sound speeds, the Debye temperature, and rough estimates of the thermal conductivity", "method": {"name": "Christoffel's equation for sound, starting from the crystal as relaxed in vdW-DF-cx", "program": "VASP 6.6.1", "run_in": "vdW-DF-cx", "by_quantity": ["Debye temperature, longitudinal speed of sound, transverse speed of sound: vdW-DF-cx, from the elastic constants"], "in_general": "The elastic constants, from strained cells in the ground state's own method, give the speeds and the Debye temperature. Cahill's model gives the conductivity of a glass, and Slack's formula a rough one for the crystal, with no scattering calculated and the anharmonicity guessed from Poisson's ratio. In our test on 51 measured crystals, with r²SCAN's elastic constants, Slack's was typically off by a factor of 2.6, either way. The ground state's own program gives the stresses. Our own scripts fit the elastic constants to them, and apply the published formulas."}, "structure": {"cell": {"a": 5.066}, "sites": [["Yb", "4a", 0, 0, 0]], "relaxed_in": "vdW-DF-cx", "starting_structure": "a measured one from the Crystallography Open Database"}, "values": {"longitudinal_sound_speed_of_a_polycrystal_in_km/s": 2.79, "shear_sound_speed_of_a_polycrystal_in_km/s": 1.11, "Debye_mean_of_the_sound_speeds_in_km/s": 1.12, "highest_sound_speed_in_any_direction_in_km/s": 3.22, "lowest_sound_speed_in_any_direction_in_km/s": 0.46, "acoustic_impedance_of_a_polycrystal_in_MRayl": 24.7, "Debye_temperature_from_the_elastic_constants_in_K": 105, "least_lattice_thermal_conductivity_at_300_K_by_Cahill's_model_in_W/(m_K)": 0.27, "lattice_thermal_conductivity_at_300_K_by_Slack's_formula_in_W/(m_K)": null}, "notes_on_the_results": {"notes": ["Sound, from the elastic constants by VASP's vdW-DF-cx: in a polycrystal 2.79 km/s lengthwise and 1.11 in shear, from a bulk modulus of 54.3 GPa, a shear modulus of 10.9 GPa and a density of 8.84 g/cm³. Its acoustic impedance is 24.7 MRayl.", "The three waves' speeds in km/s are 2.53, 1.79 and 1.79 along a. Over all directions they range from 0.46 to 3.22.", "Debye temperature: 105 K, from a mean speed of 1.12 km/s, which is over the single crystal's directions and weights the slowest waves most.", "Cahill's model gives 0.27 W/(m K) at 300 K for the conductivity that its lattice would have as a glass, which is roughly the least that it could have.", "In vdW-DF-cx it is a metal, whose electrons carry and scatter heat, so Slack's estimate is left out."]}, "run_times": {"this_calculation": ["The learned potential PET-OMat, finite-difference Hessian to precondition DFT's relaxation, 2 runs (1 atom): 1 s each on 4 vCPUs (AMD EPYC).", "VASP, vdW-DF-cx relaxation in a fixed cell for the elastic constants, 2 runs (1 atom, 23×23×23 k-mesh, 1 step): 3.5 to 6.9 min each on 16 vCPUs (AMD EPYC).", "Together these used 2.8 vCPU-hours."]}}